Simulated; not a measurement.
{"conductor": "Ru (hcp)", "boundary": "(31-44) twin boundary", "disorientation_deg": 68, "series": ["The resistance of grain boundaries in Ru (hcp): twins by 180° about the boundary's normal", "The resistance of the (31-44) twin boundary in hcp conductors"], "method": "Landauer transmission at zero bias between two semi-infinite perfect crystals, from plane-wave PAW DFT in our DFT code, in r²SCAN, PBEsol and LAK (the meta-GGA of Lebeda, Aschebrock and Kümmel), all on one structure. The junction's potential comes from a slab of 172 atoms, with about 15 Å or more of each crystal, k-points that span 38 Å or more, a Gaussian smearing of 0.1 eV and no search for lower electronic states. The program then solved that slab again with Fermi–Dirac occupations at 300 K, on k-points that it chose for an error of 1% in the resistance (128 inequivalent ones in r²SCAN, where the table of runs counts the first run's). Each crystal's potential comes from a bulk run of its own. The plane waves fade out smoothly around 450 eV in r²SCAN, 360 eV in PBEsol and 570 eV in LAK. The conductance per area, G, is averaged over the electrons' energies at 300 K, with the atoms at rest, and is summed over 303 inequivalent k-points in r²SCAN, which the program refined. With G₁ and G₂ the perfect crystals' ballistic conductances, the specific resistance is 1/G − (1/G₁ + 1/G₂)/2, a formula that takes the arriving electrons' directions to be randomised. 1 fΩ m² is 10⁻¹⁵ Ω m².", "structure_found_by": "The clean boundary is flat, ordered and at 0 K. 663 trials on interatomic potentials, ranked by the learned potential PET-MAD, proposed its forms. r²SCAN relaxed the best in a periodic bicrystal, whose boundaries are about 12 Å apart, and this is the lowest that ended soundly, or the simplest that ties with it. It was then set between two perfect crystals at r²SCAN's lattice, which were held at the offset of that bicrystal's grains, and r²SCAN relaxed the 18 Å between them again, in a slab with about 7 Å or more of each.", "tests": "On 15 ordered grain boundaries in 11 conductors, 25 Å of each crystal in the slab changed the resistance by at most 0.5%. Relaxing a region about 10 Å thicker around each of those boundaries changed its resistance by at most 2%. As a second code, SIESTA with TBtrans repeated 200 of our smaller ordered boundaries in PBEsol, on the same structures and by the same formula. Of those, 95 had a guest, and 183 were drawn at random. It gave no result on 2 more. Our DFT code's whole resistance differed from SIESTA's by a median 1.3%, and by at most 20%.", "lab_check": "This method missed its lab check. As a share of what measured polycrystals show for each boundary crossed, which is itself uncertain by up to twofold, the median resistance of clean coincidence boundaries was about 90% in Al, 20% in Cu and 20% in Ni. Against less certain measurements it was about 50% in Au and 80% in Mo. Aluminium's coherent twin resisted 9 times as much as in its one measurement, in each of two programs. Earlier studies by this method missed too, as real boundaries in bulk metals resisted more than the calculated ones.", "results": {"r²SCAN": {"specific_resistance_fOhm_m2": 0.604, "conductance_per_fOhm_m2": 0.8291, "perfect_crystal's_ballistic_conductance_per_fOhm_m2": 1.66, "percent_of_channels_reflected": 50.1, "program's_estimate_of_the_k_sum's_error_in_the_conductance_percent": 0.8}, "PBEsol": {"specific_resistance_fOhm_m2": 0.605, "conductance_per_fOhm_m2": 0.8266, "perfect_crystal's_ballistic_conductance_per_fOhm_m2": 1.65, "percent_of_channels_reflected": 50.0, "program's_estimate_of_the_k_sum's_error_in_the_conductance_percent": 0.8}, "LAK": {"specific_resistance_fOhm_m2": 0.61, "conductance_per_fOhm_m2": 0.826, "perfect_crystal's_ballistic_conductance_per_fOhm_m2": 1.67, "percent_of_channels_reflected": 50.4, "program's_estimate_of_the_k_sum's_error_in_the_conductance_percent": 0.8}}, "range_across_methods_as_percent_of_their_mean": 1.0, "resistivity_that_one_such_boundary_across_a_line_every_10_nm_would_add_uOhm_cm": {"r²SCAN": 6.04, "PBEsol": 6.05, "LAK": 6.1}, "copper_calculated_likewise": {"boundary": "Σ5 (210)[001] symmetric tilt boundary", "specific_resistance_fOhm_m2": {"r²SCAN": 0.142, "PBEsol": 0.14, "LAK": 0.146}, "this_boundary's_over_that": {"r²SCAN": 4.3, "PBEsol": 4.3, "LAK": 4.2}}, "the_boundary": {"about": "In r²SCAN, for the clean boundary in the periodic bicrystal. A bond joins atoms within 3.24 Å. An atom is disturbed if its neighbours lie, as a root mean square, over a tenth of the shortest bond from their places in either grain.", "lattice_constants_A": [2.704, 2.704, 4.262], "energy_J_m2": 2.098, "excess_volume_A3_per_A2": 0.3, "repeat's_area_A2": 48.7, "the_boundary's_plane_is": "no mirror or glide plane", "disturbed_atoms_per_nm2": 28.8, "net_bonds_missing_per_nm2": 18.5, "shortest_distances_A": {"bicrystal": {"Ru–Ru": 2.22}, "bulk": {"Ru–Ru": 2.64}}}, "its_electrons": {"method": "r²SCAN", "percent_reflected_at_0.15_eV_below_the_Fermi_level_at_it_and_0.15_eV_above": [50, 50, 50], "least_and_most_Bader_charge_e": {"between_the_crystals": {"Ru": [-0.05, 0.02]}, "in_the_lower_crystal": {"Ru": 0.0}}}, "structure": {"repeat_in_the_plane_A": [[5.0477, 0.0, 0.0], [1.4486, 9.6416, 0.0]], "lower_crystal": {"fills_the_heights_below_A": 2.844, "vectors_A": [[-5.0477, 0.0, 0.0], [-1.4486, -9.6416, 0.0], [0.7243, 2.5456, 0.5546]], "atoms_A": [["Ru", 2.713, 9.203, 5.987], ["Ru", 0.914, 7.957, 7.466]]}, "atoms_between_A": [["Ru", 3.066, 6.876, 3.028], ["Ru", 5.588, 6.116, 3.215], ["Ru", 3.793, 9.422, 3.584], ["Ru", 6.314, 8.663, 3.773], ["Ru", 3.062, 2.324, 4.131], ["Ru", 0.539, 1.564, 4.321], ["Ru", 3.795, 4.873, 4.7], ["Ru", 1.27, 4.116, 4.882], ["Ru", 4.514, 7.418, 5.247], ["Ru", 1.992, 6.66, 5.433], ["Ru", 3.798, 0.315, 5.813], ["Ru", 2.72, 9.196, 5.992], ["Ru", 4.503, 2.867, 6.333], ["Ru", 1.984, 2.099, 6.512], ["Ru", 5.25, 5.425, 6.936], ["Ru", 2.728, 4.668, 7.115], ["Ru", 5.949, 7.952, 7.463], ["Ru", 3.428, 7.189, 7.638], ["Ru", 0.23, 0.86, 8.038], ["Ru", 2.735, 0.098, 8.245], ["Ru", 0.905, 3.422, 8.485], ["Ru", 3.397, 2.624, 8.709], ["Ru", 1.67, 5.948, 9.218], ["Ru", 4.173, 5.206, 9.41], ["Ru", 2.357, 8.483, 9.642], ["Ru", 4.851, 7.678, 9.871], ["Ru", 1.658, 1.414, 10.29], ["Ru", 4.179, 0.653, 10.447], ["Ru", 2.32, 3.933, 10.689], ["Ru", 4.862, 3.13, 10.77], ["Ru", 3.118, 6.483, 11.615], ["Ru", 5.633, 5.762, 11.845], ["Ru", 3.829, 9.078, 11.87], ["Ru", 1.307, 8.32, 11.897], ["Ru", 4.88, 3.294, 12.986], ["Ru", 2.358, 4.078, 13.06], ["Ru", 4.164, 0.768, 13.245], ["Ru", 1.66, 1.519, 13.428], ["Ru", 4.822, 7.781, 13.901], ["Ru", 2.33, 8.625, 14.133], ["Ru", 4.18, 5.343, 14.355], ["Ru", 1.66, 6.083, 14.524], ["Ru", 3.406, 2.732, 15.018], ["Ru", 0.922, 3.528, 15.253], ["Ru", 2.737, 0.218, 15.483], ["Ru", 0.232, 0.977, 15.682], ["Ru", 3.412, 7.311, 16.109], ["Ru", 5.933, 8.073, 16.287], ["Ru", 2.729, 4.787, 16.623], ["Ru", 5.252, 5.545, 16.787], ["Ru", 1.98, 2.216, 17.229], ["Ru", 4.496, 2.986, 17.403], ["Ru", 2.715, 9.318, 17.746], ["Ru", 3.792, 0.439, 17.922], ["Ru", 1.981, 6.778, 18.307], ["Ru", 4.505, 7.535, 18.498], ["Ru", 1.268, 4.234, 18.856], ["Ru", 3.792, 4.991, 19.035], ["Ru", 0.534, 1.684, 19.415], ["Ru", 3.059, 2.443, 19.608], ["Ru", 6.308, 8.782, 19.964], ["Ru", 3.788, 9.541, 20.153], ["Ru", 5.582, 6.234, 20.524], ["Ru", 3.061, 6.994, 20.71]], "upper_crystal": {"fills_the_heights_above_A": 20.894, "vectors_A": [[5.0477, 0.0, 0.0], [1.4486, 9.6416, 0.0], [-0.7243, -2.5456, 0.5546]], "atoms_A": [["Ru", 3.783, 0.438, 17.936], ["Ru", 5.583, 1.685, 19.415]]}}, "run_times": ["r²SCAN relaxation between two leads, in our DFT code (114 atoms): 20 s on one H200.", "r²SCAN transmission in our DFT code (172 atoms): 799 s on one H100.", "PBEsol transmission in our DFT code (172 atoms): 455 s on one H200.", "LAK transmission in our DFT code (172 atoms): 1,060 s on one H200."]}